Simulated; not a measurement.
{"formula": "Pr2Ti2O5S2", "space_group": "I4/mmm", "property": "effective masses", "method": {"name": "r²SCAN without spin–orbit coupling or phonons, as the bare bands' conductivity masses, averaged over each edge's carriers at 300 K", "program": "Our DFT code and BoltzTraP2 26.3.1"}, "notes": ["A carrier's mass is the harmonic mean over directions.", "The distance to the next band is the least at one k-point, among the states within 0.1 eV of the edge.", "Real 4f levels, which are left out, can lie within the gap, and then take the place of a band edge.", "Values are capped at 50 mₑ. A heavier mass is only rough, and the interpolation's noise can make it far too light.", "Coordinates of k are in the reciprocal axes of the conventional cell.", "The remaining notes are on the crystal's structure and ground state.", "Pr is calculated as trivalent, with its 4f electrons held in the core, so their moment and levels are left out. Its PAW file is pslibrary's, regenerated with an added f projector that was set by agreement with VASP.", "Pr's filled 4f level can really lie above the anions' bands, and narrow the gap greatly.", "The gap in r²SCAN is typically 20 to 30% too narrow, by our tests."], "caution": "Some of these results are doubtful; see the notes after them.", "values": {"electron_mass_mₑ": 0.93, "electron_masses_by_direction_mₑ": {"in the ab plane": 0.62, "along c": "over 50"}, "electron_density_of_states_mass_mₑ": 2.1, "effective_density_of_conduction_states_at_300_K_per_cm3": 7.4e+19, "conduction_bottom_at": "Γ", "distance_to_the_next_conduction_band_eV": 0.02, "hole_mass_mₑ": 0.7, "hole_masses_by_direction_mₑ": {"in the ab plane": 0.46, "along c": "over 50"}, "hole_density_of_states_mass_mₑ": 2.4, "effective_density_of_valence_states_at_300_K_per_cm3": 9.3e+19, "valence_top_at": "zone-boundary point k = (0, 0, 1)", "distance_to_the_next_valence_band_eV": 0.0}, "structure": {"cell": {"a": 3.866, "c": 23.421}, "sites": [["Pr", "4e", 0, 0, 0.3351], ["Ti", "4e", 0, 0, 0.0765], ["O", "2a", 0, 0, 0], ["O", "8g", 0, 0.5, 0.0949], ["S", "4e", 0, 0, 0.2029]], "relaxed_in": "r²SCAN", "starting_structure": "a measured one from the Crystallography Open Database"}, "ground_state": {"method": "r²SCAN", "program": "our DFT code", "energy_above_hull_meV_per_atom": 0, "magnetic_order_without_4f_moments": "none"}, "notes_on_the_results": {"notes": ["Electrons, whose edge lies at Γ: 0.62 mₑ in the ab plane and 8500 along c, with a harmonic mean of 0.93. Their density-of-states mass, with all bands and valleys, is 2.06 mₑ. At the edge's own wavevector, the next band lies 0.03 eV higher. Among the states within 0.1 eV of the edge, that vertical distance falls to about 0.02 eV.", "The valence band comes within 0.02 eV of its top at Γ too.", "Holes, whose edge lies at the zone-boundary point k = (0, 0, 1): 0.46 mₑ in the ab plane and over 310 along c, with a harmonic mean of 0.70. Their band comes within 0.02 eV of that edge at Γ, where the gap counts as direct. Their density-of-states mass, with all bands and valleys, is 2.40 mₑ. Two bands meet at the edge.", "The gap of these bands, 1.23 eV, is well under HSE06's, 2.05, so their edges may be other states than the real ones, or have other shapes."], "on_the_method": {"known_error": "These bands' gap is far from HSE06's, which our tests don't cover, and a light band's mass can then be off by a factor of two or more."}}, "run_times": {"this_property": ["Our DFT code, r²SCAN single point with band energies, 3 runs (11 atoms, 49 k-points): from 7 s (bands at 1 k-point) to 9 s (bands at 85 k-points) on 4 vCPUs (AMD EPYC), summing to 24 s.", "Our DFT code, r²SCAN single point with band energies, 4 runs (11 atoms, 49 k-points): from 8 s (bands at 166 k-points) to 15 s (bands at 320 k-points) on 16 vCPUs (AMD EPYC), summing to 45 s.", "BoltzTraP2, band interpolation and Boltzmann transport (11 atoms, 5 bands, 529 irreducible k-points): 11 s on 4 vCPUs (AMD EPYC).", "Together these used 14 vCPU-minutes."]}}